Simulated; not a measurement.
{"formula": "Ti3Ru2Sn3", "space_group": "P-62m", "property": "relaxed structure and formation energy", "method": {"name": "r²SCAN", "program": "dft", "known_error": "On alloys and other crystals with few anions or none in our tests, it missed measured formation enthalpies by 0.05 eV per atom and volumes by 1.5% on average. Its competing phases and elements may have used any of our builds. Put on one zero, their energies agreed within 0.13 meV per atom in nine of ten, but about one magnetic run in fifty ended in another state."}, "notes": ["A learned potential took the relaxation's first steps, and DFT finished it. No distortion of lower symmetry was looked for, except any that an order of spins or orbitals brings, so the crystal may be unstable against one.", "The values with spin–orbit coupling rest on a further run, with no atom moved. All the others leave it out.", "The hull is built from a list of measured and predicted phases of these elements, in the same method. Most of those were relaxed by a learned potential and then loosely by DFT, which in a few left the potential's cell as it was.", "In our tests the cohesive energies of 22 transition metals missed by 0.4 eV per atom on average, and a compound carries its elements' errors in proportion.", "The states at the Fermi level are averaged over about 0.1 eV.", "The formation energy is relative to ω-Ti (lower in r²SCAN than its usual form), hcp Ru and grey Sn.", "Our list of phases has no other structure of this formula, so none was compared.", "r²SCAN puts grey tin, the reference for Sn, about 0.1 eV per atom too far below white tin, the metal (against the real difference in Mehl et al., arXiv:2010.07168). So a metal's formation energy can be about 0.1 eV too high for each Sn atom, as our fit to measured intermetallics also finds, with a wide scatter. That changes its energy above the hull only where elemental Sn is a competing phase."], "values": {"formation_energy_eV_per_atom": -0.415, "energy_above_hull_meV_per_atom": 99, "cohesive_energy_eV_per_atom": 4.97, "band_gap_eV": 0.0, "states_at_fermi_level_per_eV_per_atom": 0.36, "unenhanced_sommerfeld_coefficient_mJ_per_K2_per_mol_of_atoms": 0.84, "density_g_per_cm3": 8.22, "volume_Å3_per_atom": 17.73, "magnetic_order": "none", "formation_energy_with_spin_orbit_eV_per_atom": -0.414, "band_gap_with_spin_orbit_eV": 0.0, "states_at_fermi_level_with_spin_orbit_per_eV_per_atom": 0.36, "dimensions_of_bonding": 3, "is_polar": false, "nearest_neighbours_Å": {"Ti–Ru": 2.71, "Ru–Sn": 2.77}, "neighbours": {"Ti": "4 Ru at 2.71 Å, 6 Sn (2 at 2.95 and 4 at 2.99 Å) and 2 Ti at 3.08 Å", "Ru": "6 Ti at 2.71 Å, 3 Sn at 2.77 Å and 2 Ru at 3.08 Å", "Sn": "2 Ru at 2.77 Å, 6 Ti (2 at 2.95 and 4 at 2.99 Å) and 4 Sn (2 at 3.08 and 2 at 3.19 Å)"}, "lowest_mixture_of_other_formulas": [{"formula": "TiRu", "space_group": "Pm-3m", "share_of_atoms": 0.5, "formation_energy_eV_per_atom": -0.839, "structure_is_from": "the Materials Project"}, {"formula": "Ti2Sn3", "space_group": "Cmce", "share_of_atoms": 0.312, "formation_energy_eV_per_atom": -0.303, "structure_is_from": "the Materials Project"}, {"formula": "Sn", "share_of_atoms": 0.188}], "energy_above_that_mixture_meV_per_atom": 99}, "structure": {"cell": {"a": 7.291, "c": 3.082}, "sites": [["Ti", "3f", 0.4014, 0, 0], ["Ru", "2d", "1/3", "2/3", 0.5], ["Sn", "3g", 0.747, 0, 0.5]], "relaxed_in": "r²SCAN", "before_relaxation": {"source": "a calculated one from the Alexandria database", "space_group": "P-62m", "cell": {"a": 7.337, "c": 3.089}, "sites": [["Ti", "3f", 0.4004, 0, 0], ["Ru", "2d", "1/3", "2/3", 0.5], ["Sn", "3g", 0.7474, 0, 0.5]]}}, "notes_on_the_results": {"notes": ["No lower state came from starting with parallel spins."]}, "run_times": {"relaxation_and_ground_state": ["The learned potential PET-MAD, first guess at the structure, which DFT may not use (8 atoms): 11 s on 4 vCPUs (AMD EPYC).", "r²SCAN single point, 5 runs (8 atoms): from 10 s (300 k-points, light settings) to 23 s (784 k-points) on 4 vCPUs (Intel Xeon), summing to 86 s.", "r²SCAN relaxation (8 atoms, 300 k-points, 5 steps): 21 s on 4 vCPUs (Intel Xeon).", "r²SCAN relaxation (8 atoms, 784 k-points, 4 steps): 16 s on 16 vCPUs (Intel Xeon).", "r²SCAN single point with band energies (8 atoms, 468 k-points, bands at 152 k-points): 29 s on 4 vCPUs (Intel Xeon).", "r²SCAN single point with density of states (8 atoms, 160 k-points, 1,280-point k-mesh for the density of states): 18 s on 4 vCPUs (Intel Xeon).", "r²SCAN+SOC single point with density of states (8 atoms, 160 k-points, 1,280-point k-mesh for the density of states): 16 s on 16 vCPUs (Intel Xeon).", "Together these used 20 vCPU-minutes."]}}